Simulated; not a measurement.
{"title": "On fluorinated monoclinic HfO₂(-111), with 18.3 F per nm², one Hf atom takes 2 OiPr in exchange for the surface's halide", "sort": "ligand exchange", "process": "A model of a step in thermal atomic layer etching. Materials and reagents are varied systematically, so this pair needn't be a known or workable etch.", "surface": "fluorinated monoclinic HfO₂(-111), with 18.3 F per nm². The reacting atom is one of the top Hf atoms, chosen for its bonds to F. As prepared it has 5 F and 3 O as neighbours, of which 1 F is terminal. But the starting surface here is a rebuilt form that a search found, 1.19 eV below the prepared one in r²SCAN+rVV10, in which the Hf atom has already come out onto the surface, 6.3 Å from its site, and has 6 F as neighbours. An O and an F have also traded sites 8 Å from that atom, which gives 0.2 eV of that gain.", "notation": "Each energy is that of its equation's right side less the left, so it's negative where energy is released. What isn't in square brackets is a gas. OiPr is isopropoxide.", "series": [{"series": "On fluorides and fluorinated surfaces, a metal atom takes 2 OiPr in exchange for the surface's halide", "what_changes": "the surface", "here": "fluorinated monoclinic HfO₂(-111), with 18.3 F per nm²"}, {"series": "On fluorinated monoclinic HfO₂(-111), with 18.3 F per nm², one Hf atom takes 2 of an anionic ligand in exchange for the surface's halide", "what_changes": "the ligand", "here": "OiPr"}, {"series": "On fluorinated monoclinic HfO₂(-111), with 18.3 F per nm², one Hf atom takes one OiPr after another", "what_changes": "their number", "here": 2}], "method": {"slab": "The slab was cut from the bulk crystal, with 3 trilayers, of which the lowest is held. Some of the top layer's O were each exchanged for two F, at places that were sought with the learned potential PET-MAD and ranked in r²SCAN+rVV10. That layer is an oxyfluoride, with about a quarter of the F below the surface. Its back has the same ending, which is held too. For this record DFT relaxed all but the 48 held atoms of the slab's 132 (Hf₃₆O₄₈F₄₈), in a periodic cell of 11.87 by 12.09 Å at 114° (1.31 nm²) that is 30 Å high.", "dft": "Plane-wave PAW DFT in our DFT code, with a cutoff of 570 eV (around which the plane waves fade out), the Γ point alone, Gaussian smearing of 0.02 eV and a dipole correction. Each gas is one molecule in a box, at the same cutoff. Structures were converged on r²SCAN+rVV10's own forces, to 0.03 eV/Å unless a doubt says otherwise, by our optimiser, in which a learned potential only chooses the next point. Each energy is then a single point with a search for lower electronic states, magnetic ones included. The values in HSE06-D3(BJ), rev-vdW-DF2, RPBE and ωB97M-V are such single points on r²SCAN+rVV10's structures, and not those methods' own minima or saddles. RPBE has no dispersion term, so can put a state that dispersion binds, as it does a large adsorbed molecule, far too high.", "search": "Each changed surface was searched with the potential PET-MAD-S 1.6, learned from r²SCAN without spin, with D3(BJ) added, in 528 to 816 relaxations from random starts, short hot dynamics, ligands placed anew and hops of anions. Only forms in which every ligand is whole and bonded to the reacting atom, and no other metal atom has moved by over 1.6 Å, were counted. Those counts include a deeper search, from new starts and with more moves of anions, for the starting surface, the surface with 1 OiPr on its Hf atom and 1 F fewer, the surface with 2 OiPr on its Hf atom and 2 F fewer and the surface without its Hf atom and 4 F. The prepared surface stays the start unless DFT puts another form over 0.1 eV lower. A further search began from a form of the state before that DFT had relaxed. More starts were then made from these states' forms and their relatives' (with other ligands, or more or fewer, on this slab or a like one), and most were first relaxed and ranked with a second learned potential. Such a start led DFT to the given form of [the starting surface], [the surface with 1 OiPr on its Hf atom and 1 F fewer], [the surface with 2 OiPr on its Hf atom and 2 F fewer] and [the surface without its Hf atom and 4 F]. This record's counts and times leave out that ranking, and the starts that weren't kept. Molecules' shapes and spins were searched with the learned potential OrbMol-v2. DFT relaxed the lowest one or few of each, and its own lowest is given. A lower form may exist."}, "known_errors": ["This sort missed our check against the temperatures at which chlorosilanes and TiCl₄ begin to etch fluoride powders, which tests only an order. Over 17 cases, the energy of an atom's whole removal from one flat face in r²SCAN+rVV10 put 28 of 38 like pairs (74%) in the measured order, where the mark was 75% and chance gives 50%. Those cases rest on seven slabs, and no other ligand or sort of surface was tested.", "A search with twice the effort and another seed led DFT to a form of one of the changed surfaces over 0.1 eV lower in 11 of 46 repeated cases (by up to 1.33 eV). Those repeats were made without any deeper search. On halides, slabs with 1.5 to 2.1 times the atoms changed 12 cases' energies by 0.076 eV on average (2.1% of their mean size), and by at most 0.22. VASP, on the same structures and where it found the same total moments, changed 26 cases' energies by 0.035 eV on average (1.3% of their mean size), and by at most 0.18. A finer k-mesh changed 24 cases' energies by 0.007 eV on average (0.2% of their mean size), and by at most 0.08.", "With two or more ligands on the atom, one search alone can miss a far lower form. ", "Molecules and crystals passed our check of the changes between like cases, against measured or tabulated enthalpies, which include the vibrations that these energies lack. r²SCAN+rVV10's mean errors, with their shares of the enthalpies' mean size, were 0.17 eV (5%) for 19 sublimations of halides, 0.10 eV (9%) for 13 gaseous dimers and adducts, 0.31 eV (33%) for 9 gas reactions that each exchange two to four F for Cl (half of it from InF₃ alone) and 0.33 eV (35%) for 4 reactions that form gaseous acetylacetonates. In the first two groups its values mostly lie above the enthalpies. On r²SCAN+rVV10's structures the four shares were 4, 8, 50 and 52% in HSE06-D3(BJ); 11, 10, 39 and 46% in rev-vdW-DF2; 43, 42, 41 and 53% in RPBE; 4, 5, 35 and 24% in ωB97M-V.", "Energies are electronic ones, extrapolated to no smearing, with no zero-point, thermal or entropy terms and no spin–orbit coupling. They hold for this slab and coverage, and the slab's size wasn't varied for this case.", "These are differences between minima. No barrier was calculated, nor any decomposition of the ligands, and each gas is the one written molecule, though some would condense or form larger ones."], "doubts": ["Some of these results are doubtful; see the notes after them."], "values": [{"quantity": "energy to take up the last ligand from its acid", "definition": "[the surface with 1 OiPr on its Hf atom and 1 F fewer] + iPrOH → [the surface with 2 OiPr on its Hf atom and 2 F fewer] + HF", "eV": {"r²SCAN+rVV10": -0.19, "HSE06-D3(BJ)": -0.28, "rev-vdW-DF2": -0.18, "RPBE": 0.48, "ωB97M-V": -0.28}, "agreement": "The 4 methods with dispersion agree on the sign, and span 0.10 eV, or 53% of r²SCAN+rVV10's value. RPBE, without dispersion, has the opposite sign to r²SCAN+rVV10."}, {"quantity": "energy for the atom to leave with its ligands", "definition": "[the surface with 2 OiPr on its Hf atom and 2 F fewer] → [the surface without its Hf atom and 4 F] + HfF₂(OiPr)₂", "eV": {"r²SCAN+rVV10": 3.94, "HSE06-D3(BJ)": 3.56, "rev-vdW-DF2": 2.91, "RPBE": -0.4, "ωB97M-V": 4.13}, "agreement": "The 4 methods with dispersion agree on the sign, and span 1.22 eV, or 31% of r²SCAN+rVV10's value. RPBE, without dispersion, has the opposite sign to r²SCAN+rVV10."}, {"quantity": "energy for the atom to leave as its plain halide", "definition": "[the starting surface] → [the surface without its Hf atom and 4 F] + HfF₄", "eV": {"r²SCAN+rVV10": 2.78, "HSE06-D3(BJ)": 2.59, "rev-vdW-DF2": 2.19, "RPBE": 1.03, "ωB97M-V": 2.87}, "agreement": "The 4 methods with dispersion agree on the sign, and span 0.68 eV, or 24% of r²SCAN+rVV10's value. RPBE, without dispersion, has the same sign as r²SCAN+rVV10."}, {"quantity": "energy of the whole removal from this site", "definition": "[the starting surface] + 2 iPrOH → [the surface without its Hf atom and 4 F] + HfF₂(OiPr)₂ + 2 HF", "eV": {"r²SCAN+rVV10": 3.53, "HSE06-D3(BJ)": 3.21, "rev-vdW-DF2": 2.88, "RPBE": 1.96, "ωB97M-V": 3.55}, "agreement": "The 4 methods with dispersion agree on the sign, and span 0.67 eV, or 19% of r²SCAN+rVV10's value. RPBE, without dispersion, has the same sign as r²SCAN+rVV10."}], "notes": ["With 1 OiPr, 1 of the surface's own O has changed site. That state's energy includes this, on which the methods can differ much.", "With 1 OiPr, the Hf atom has moved 6.6 Å from its place in the rebuilt surface.", "With 2 OiPr, 1 of the surface's own O has changed site. That state's energy includes this, on which the methods can differ much.", "With 2 OiPr, the Hf atom has moved 6.6 Å from its place in the rebuilt surface."], "states": {"about": "All of these are r²SCAN+rVV10's, unless a key names another method. An atom's number is its place in the cell, and a bonded neighbour is any atom within about 1.3 times the sum of the covalent radii. A slab's gap and edges are those of the whole thin slab at its k-points, surface states and underside included, so they aren't the material's own. Where a molecule has no bound empty level, its LUMO is a state of its box. The dipole is the whole cell's, and is positive where its positive end is on top. Numbers differ from state to state. Positions are those of the reacting atom, its ligands and their bonded neighbours, or of the atoms around a vacancy, with the vacuum along +z.", "each": [{"state": "the starting surface", "formula": "Hf₃₆O₄₈F₄₈", "other_starts_relaxed_by_dft_lie_higher_by_eV": [0.22, 0.35, 0.62, 0.67, 0.68, 0.76, 0.77, 0.9, 1.19], "bonded_neighbours_Å": {"Hf112": "F127 1.88, F131 1.89, F95 1.89, F125 2.19, F130 2.20, F128 2.22"}, "bonds_that_tie_it_to_the_surface_Å": {"Hf112": [2.19, 2.2, 2.22]}, "bader_charges_e": {"Hf112": 2.85}, "gap_eV": {"r²SCAN+rVV10": 5.09, "HSE06-D3(BJ)": 6.27}, "band_edges_from_the_vacuum_eV": {"r²SCAN+rVV10": {"highest_filled": -9.91, "lowest_empty": -4.83}, "HSE06-D3(BJ)": {"highest_filled": -10.78, "lowest_empty": -4.51}}, "dipole_e_Å": -0.24, "positions_Å": "F95 0.26 -3.77 18.75; Hf112 -0.50 -2.18 18.07; F125 -1.22 -0.74 16.59; F127 -1.98 -1.86 19.19; F128 0.85 -2.43 16.33; F130 -1.84 -3.41 16.84; F131 0.70 -0.86 18.68"}, {"state": "the surface with 1 OiPr on its Hf atom and 1 F fewer", "formula": "Hf₃₆C₃H₇O₄₉F₄₇", "other_starts_relaxed_by_dft_lie_higher_by_eV": [0.59, 0.61, 0.7, 0.78, 0.98, 1.3, 1.3, 1.53, 1.56], "bonded_neighbours_Å": {"Hf111": "F123 1.88, F131 2.01, F126 2.02, F121 2.11, O132 2.03, O108 2.29"}, "bonds_that_tie_it_to_the_surface_Å": {"Hf111": [2.01, 2.02, 2.11, 2.29]}, "ligands'_bonds_to_metal_atoms_Å": ["OiPr: O132–Hf102 2.19, O132–Hf111 2.03"], "rise_from_its_starting_place_Å": -0.85, "bader_charges_e": {"Hf111": 2.81, "O132": -1.22, "sum over the ligands": -0.57}, "gap_eV": {"r²SCAN+rVV10": 5.03, "HSE06-D3(BJ)": 6.16}, "dipole_e_Å": 0.58}, {"state": "the surface with 2 OiPr on its Hf atom and 2 F fewer", "formula": "Hf₃₆C₆H₁₄O₅₀F₄₆", "other_starts_relaxed_by_dft_lie_higher_by_eV": [0.56, 0.62, 1.12, 1.25, 1.44, 1.79, 1.97, 1.97, 2.16], "bonded_neighbours_Å": {"Hf111": "F130 1.89, F125 2.04, F121 2.16, O131 2.02, O142 2.04, O108 2.28"}, "bonds_that_tie_it_to_the_surface_Å": {"Hf111": [2.04, 2.16, 2.28]}, "ligands'_bonds_to_metal_atoms_Å": ["OiPr: O131–Hf111 2.02, O131–Hf113 2.20", "OiPr: O142–Hf102 2.19, O142–Hf111 2.04"], "rise_from_its_starting_place_Å": -0.84, "bader_charges_e": {"Hf111": 2.78, "O131": -1.21, "O142": -1.22, "sum over the ligands": -1.16}, "gap_eV": {"r²SCAN+rVV10": 4.88, "HSE06-D3(BJ)": 6.02}, "band_edges_from_the_vacuum_eV": {"r²SCAN+rVV10": {"highest_filled": -8.07, "lowest_empty": -3.19}, "HSE06-D3(BJ)": {"highest_filled": -8.91, "lowest_empty": -2.89}}, "dipole_e_Å": 0.93, "positions_Å": "Hf102 -7.35 3.36 14.65; O108 -6.19 1.46 14.99; Hf111 -5.76 1.64 17.23; Hf113 -7.60 -0.27 14.99; F121 -4.29 2.95 16.34; F125 -4.25 0.59 16.37; F130 -5.41 1.66 19.09; O131 -7.17 0.20 17.10; C132 -7.59 -0.89 18.03; C133 -8.64 -0.33 18.97; C134 -6.38 -1.46 18.74; H135 -8.03 -1.66 17.40; H136 -9.45 0.13 18.41; H137 -8.19 0.40 19.65; H138 -9.05 -1.15 19.56; H139 -5.93 -0.72 19.41; H140 -5.64 -1.83 18.04; H141 -6.71 -2.30 19.35; O142 -6.94 3.26 16.79; C143 -7.44 4.20 17.84; C144 -6.27 4.78 18.60; C145 -8.44 3.47 18.69; H146 -7.94 4.99 17.28; H147 -5.79 4.02 19.23; H148 -5.54 5.23 17.93; H149 -6.64 5.57 19.26; H150 -7.96 2.69 19.28; H151 -8.91 4.17 19.38; H152 -9.23 3.03 18.08"}, {"state": "iPrOH", "formula": "C₃H₈O", "bonded_neighbours_Å": {"H1": "O2 0.96"}, "bader_charges_e": {"H1": 0.55, "O2": -1.11}}, {"state": "HF", "formula": "HF", "bonded_neighbours_Å": {"H1": "F2 0.92"}, "bader_charges_e": {"H1": 0.72, "F2": -0.72}}, {"state": "the surface without its Hf atom and 4 F", "formula": "Hf₃₅O₄₈F₄₄", "other_starts_relaxed_by_dft_lie_higher_by_eV": [0.29, 0.32, 0.35, 0.35, 0.69, 0.93, 1.0, 1.0, 1.02, 1.18], "bonded_neighbours_Å": {"F124": "Hf105 1.89", "F126": "Hf111 1.89", "F121": "Hf103 1.89", "Hf105": "F124 1.89, F100 2.22, O93 2.11, O110 2.14, O88 2.18, O86 2.21, O80 2.23", "F123": "Hf106 1.90", "Hf112": "F127 1.87, F116 2.10, F99 2.22, F113 2.43, O85 2.05, O110 2.12, O88 2.14", "Hf106": "F123 1.90, F119 2.18, O89 2.10, O108 2.12, O85 2.14, O91 2.23, O79 2.27"}, "gap_eV": {"r²SCAN+rVV10": 5.04, "HSE06-D3(BJ)": 6.23}, "dipole_e_Å": -0.01, "positions_Å": "Hf105 -3.50 9.35 14.50; Hf106 2.61 13.06 14.53; Hf112 -0.61 10.79 15.18; F121 -6.46 10.78 16.63; F123 2.82 12.85 16.41; F124 -3.72 9.42 16.38; F126 -7.11 7.24 16.94"}, {"state": "HfF₂(OiPr)₂", "formula": "HfC₆H₁₄O₂F₂", "bonded_neighbours_Å": {"Hf1": "O4 1.90, O15 1.90, F3 1.91, F2 1.91"}, "bader_charges_e": {"Hf1": 2.7, "F2": -0.72, "F3": -0.72, "O4": -1.25, "O15": -1.25}, "homo_lumo_gap_eV": {"r²SCAN+rVV10": 6.6, "HSE06-D3(BJ)": 7.17}, "positions_Å": "Hf1 8.74 8.07 7.63; F2 8.26 6.36 6.93; F3 8.16 9.45 6.43; O4 7.89 8.31 9.31; C5 7.52 8.54 10.65; C6 7.80 9.99 11.01; C7 8.25 7.57 11.55; H8 6.44 8.36 10.72; H9 7.28 10.67 10.33; H10 8.87 10.19 10.95; H11 7.47 10.21 12.03; H12 9.33 7.74 11.49; H13 8.04 6.54 11.25; H14 7.94 7.69 12.59; O15 10.63 8.15 7.81; C16 11.98 8.31 8.19; C17 12.09 8.21 9.70; C18 12.50 9.64 7.66; H19 12.54 7.49 7.73; H20 11.70 7.25 10.05; H21 11.52 9.01 10.17; H22 13.13 8.29 10.01; H23 11.95 10.46 8.11; H24 12.37 9.69 6.58; H25 13.56 9.75 7.89"}, {"state": "HfF₄", "formula": "HfF₄", "bonded_neighbours_Å": {"Hf1": "F5 1.89, F2 1.89, F4 1.89, F3 1.89"}, "bader_charges_e": {"Hf1": 2.78, "F5": -0.69}}]}, "notes_on_the_results": {"doubts": ["In the surface with 1 OiPr on its Hf atom and 1 F fewer, 3 atoms that lay over 6 Å from the site have moved by over 0.9 Å, so its energy includes a wider rearrangement, and may depend on the cell.", "In the surface with 2 OiPr on its Hf atom and 2 F fewer, 3 atoms that lay over 6 Å from the site have moved by over 0.9 Å, so its energy includes a wider rearrangement, and may depend on the cell."]}, "run_times": ["r²SCAN+rVV10 relaxation in our DFT code, with the learned potential PET-MAD choosing the steps, 46 runs (127 to 152 atoms): 49 to 376 s each on 16 vCPUs (AMD EPYC, AMD EPYC 9755, Intel Xeon).", "r²SCAN+rVV10 single point in our DFT code, with a search for lower electronic states, 46 runs (127 to 152 atoms): 107 to 608 s each on 16 vCPUs (AMD EPYC, AMD EPYC 9755, Intel Xeon, Intel Xeon 6975P-C).", "search for low forms with the learned potential PET-MAD and D3(BJ), 12 runs (127 to 152 atoms): 1,073 to 7,821 s each on 16 vCPUs (AMD EPYC, Intel Xeon).", "search for low forms with the learned potential PET-MAD and D3(BJ), 2 runs (132 atoms): 2,645 to 3,143 s each on 32 vCPUs (AMD EPYC).", "rev-vdW-DF2 single point in our DFT code, with a search for lower electronic states, 5 runs (127 to 152 atoms): 71 to 233 s each on 16 vCPUs (AMD EPYC, AMD EPYC 9755).", "RPBE single point in our DFT code, with a search for lower electronic states, 5 runs (127 to 152 atoms): 51 to 238 s each on 16 vCPUs (AMD EPYC, AMD EPYC 9755).", "HSE06-D3(BJ) single point in our DFT code, with a search for lower electronic states, 5 runs (127 to 152 atoms): 23 to 34 s each on one H100.", "ωB97M-V single point in our DFT code, with a search for lower electronic states, 5 runs (127 to 152 atoms): 56 to 73 s each on one H100.", "search for a molecule's low forms with the learned potential OrbMol-v2, 4 runs (2 to 25 atoms): 16 to 99 s each on 8 vCPUs (AMD EPYC, Intel Xeon).", "r²SCAN+rVV10 relaxation of a molecule in our DFT code, with the learned potential OrbMol-v2 choosing the steps, 4 runs (2 to 25 atoms): 12 to 58 s each on 16 vCPUs (AMD EPYC).", "r²SCAN+rVV10 single point of a molecule in our DFT code, with a search for lower electronic states, 3 runs (2 to 12 atoms): 32 to 57 s each on 8 vCPUs (AMD EPYC).", "rev-vdW-DF2 single point of a molecule in our DFT code, with a search for lower electronic states, 3 runs (2 to 12 atoms): 18 to 24 s each on 8 vCPUs (AMD EPYC).", "RPBE single point of a molecule in our DFT code, with a search for lower electronic states, 3 runs (2 to 12 atoms): 9 to 14 s each on 8 vCPUs (AMD EPYC).", "HSE06-D3(BJ) single point of a molecule in our DFT code, with a search for lower electronic states, 2 runs (2 to 12 atoms): 19 to 32 s each on 8 vCPUs (AMD EPYC).", "a run of our DFT code that needed more memory (12 atoms): 41 s on 8 vCPUs (AMD EPYC).", "ωB97M-V single point of a molecule in our DFT code, with a search for lower electronic states (12 atoms): 16 s on one H200.", "ωB97M-V single point of a molecule in our DFT code, with a search for lower electronic states (2 atoms): 66 s on 8 vCPUs (AMD EPYC).", "r²SCAN+rVV10 single point of a molecule in our DFT code, with a search for lower electronic states (25 atoms): 76 s on 16 vCPUs (AMD EPYC).", "rev-vdW-DF2 single point of a molecule in our DFT code, with a search for lower electronic states (25 atoms): 208 s on 16 vCPUs (Intel Xeon).", "RPBE single point of a molecule in our DFT code, with a search for lower electronic states (25 atoms): 29 s on 16 vCPUs (AMD EPYC).", "HSE06-D3(BJ) single point of a molecule in our DFT code, with a search for lower electronic states (25 atoms): 15 s on one H100.", "ωB97M-V single point of a molecule in our DFT code, with a search for lower electronic states, 2 runs (5 to 25 atoms): 17 to 25 s each on one H100.", "HSE06-D3(BJ) single point of a molecule in our DFT code, with a search for lower electronic states (5 atoms): 11 s on one H200."]}